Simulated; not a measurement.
{"formula": "AgAs2Br", "space_group": "P3m1", "property": "relaxed structure and formation energy", "method": {"name": "r²SCAN+rVV10", "program": "dft", "known_error": "On layered crystals in our tests, it missed measured formation enthalpies by 0.08 eV per atom and volumes by 1.9% on average. Its competing phases and elements may have used any of our builds. Put on one zero, their energies agreed within 0.13 meV per atom in nine of ten, but about one magnetic run in fifty ended in another state."}, "notes": ["A learned potential took the relaxation's first steps, and DFT finished it. No distortion of lower symmetry was looked for, except any that an order of spins or orbitals brings, so the crystal may be unstable against one.", "The hull is built from a list of measured and predicted phases of these elements, in the same method. Most of those were relaxed by a learned potential and then loosely by DFT, which in a few left the potential's cell as it was.", "In our tests the cohesive energies of 22 transition metals missed by 0.4 eV per atom on average, and a compound carries its elements' errors in proportion.", "A label such as As1 counts that element's sites, in the structure's order.", "The formation energy is relative to fcc Ag, grey As and solid Br₂.", "Our list of phases has no other structure of this formula, so none was compared.", "r²SCAN+rVV10 puts Cu's and Ag's filled d levels too high, so such a compound's gap is typically 0.6 to 1.1 eV too narrow, and can close."], "caution": "Some of these results are doubtful; see the notes after them.", "values": {"formation_energy_eV_per_atom": -0.173, "energy_above_hull_meV_per_atom": 45, "cohesive_energy_eV_per_atom": 2.87, "band_gap_eV": 0.68, "gap_is_direct": false, "least_direct_gap_eV": 1.24, "density_g_per_cm3": 5.75, "volume_Å3_per_atom": 24.39, "magnetic_order": "none", "dimensions_of_bonding": 2, "is_polar": true, "nearest_neighbours_Å": {"Ag–As": 2.49, "As–As": 2.52, "Ag–Br": 2.71}, "neighbours": {"Ag": "1 As at 2.49 Å and 3 Br at 2.71 Å [AgAsBr₃, with angles of 87 and 128°]", "As1": "1 Ag at 2.49 Å and 3 As at 2.52 Å", "As2": "3 As at 2.52 Å", "Br": "3 Ag at 2.71 Å"}, "shortest_distances_of_other_pairs_Å": {"Ag–Ag": 3.72}, "lowest_mixture_of_other_formulas": [{"formula": "AgBr", "space_group": "Fm-3m", "share_of_atoms": 0.5, "formation_energy_eV_per_atom": -0.436, "structure_is_from": "the Materials Project"}, {"formula": "As", "share_of_atoms": 0.5}], "energy_above_that_mixture_meV_per_atom": 45}, "structure": {"cell": {"a": 3.723, "c": 8.127}, "sites": [["Ag", "1a", 0, 0, 0], ["As", "1a", 0, 0, 0.3059], ["As", "1b", "1/3", "2/3", 0.4676], ["Br", "1c", "2/3", "1/3", 0.7966]], "relaxed_in": "r²SCAN+rVV10", "before_relaxation": {"source": "a calculated one from the Alexandria database", "space_group": "P3m1", "cell": {"a": 3.819, "c": 8.14}, "sites": [["Ag", "1a", 0, 0, 0], ["As", "1a", 0, 0, 0.3111], ["As", "1b", "1/3", "2/3", 0.4727], ["Br", "1c", "2/3", "1/3", 0.799]]}}, "notes_on_the_results": {"notes": ["With a gap as narrow as this crystal's, r²SCAN+rVV10 can put the wrong valley lowest, as it does in Ge.", "Through its 1 As and 3 Br, Ag shares corners with 6 Ag (Ag–Br–Ag 87°).", "The strongest bonds, judged by their lengths, form layers, and the shortest contact between those is As–Br at 3.43 Å.", "No moments survive from a start with parallel spins.", "The band gap is indirect, from a point near k = (0.08, 0.08, 0.5) to a point near k = (0.31, 0, 0.15). The least direct gap lies at a point near k = (0.02, 0.01, 0.5). Here k is in the reciprocal axes of the conventional cell."]}, "run_times": {"relaxation_and_ground_state": ["The learned potential PET-MAD, first guess at the structure, which DFT may not use (4 atoms): 10 s on 4 vCPUs (AMD EPYC).", "r²SCAN+rVV10 single point, 2 runs (4 atoms): 10 s (108 k-points, spin-polarised) and 11 s (576 k-points) on 4 vCPUs (Intel Xeon).", "r²SCAN+rVV10 relaxation, 2 runs (4 atoms): 14 s (243 k-points, 7 steps) and 29 s (450 k-points, 4 steps) on 4 vCPUs (Intel Xeon).", "r²SCAN+rVV10 single point with band energies, 3 runs (4 atoms, 243 k-points): from 12 s (bands at 42 k-points) to 16 s (bands at 169 k-points) on 4 vCPUs (Intel Xeon), summing to 42 s.", "Together these used 7.7 vCPU-minutes."]}}